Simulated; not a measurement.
{"property": "how strain changes a hop's barrier", "host": "fluorite-type CoSi2", "formula": "CoSi2", "defect": "Al on a site of Co paired with a vacancy of Co", "symbol": "Al_Co–v_Co", "method": "Plane-wave PAW DFT, in a supercell of 96 sites with 5×5×5 k-points, Methfessel–Paxton smearing of 0.2 eV and the defect's own symmetry, at 0 K and without vibrations, dispersion or spin–orbit coupling. The starts are the lowest form and the highest saddle of the lowest path for long-range travel that a search with elastic bands had found in r²SCAN, without strain and with an older build. That path keeps the vacancy within 5.2 Å of the guest. PBEsol relaxed the atoms to 0.005 eV/Å without strain, and to 0.01 at each strain of the series. The saddle, to twice those forces, came from a minimum-mode search on 2×2×2 k-points that tested its curvature and order once but not its ends, and was mostly followed by relaxations across that mode and our own Newton steps along it. r²SCAN and RPBE each moved the atoms again, without strain. Each method has its own lattice and elastic constants, and its cutoff's middle is 390 eV in PBEsol, 570 eV in r²SCAN and 390 eV in RPBE. Each relaxed cell was searched for lower electronic states of that symmetry. A strained one starts from the unstrained structure and magnetic order, so another form may come lower under strain. Dipoles come from the stress less the perfect supercell's, averaged over the defect's own symmetry.", "known_error": "This kind missed its check against measurements. The main methods missed five measured migration volumes, all small and four of them in metals, by 93% of their mean size on average, and one in its sign. PBEsol came within 15% on average of ten activation volumes of diffusion in Cu, Ag, Au and Al, but those are mostly the vacancy's formation. Five interstitials' anisotropies at rest in bcc metals came within 4% on average, though four were measured only as one range. No compound or saddle's anisotropy was checked. The k-mesh suits the barrier and the migration volume, in which its error mostly cancels, but is coarse for each state's own relaxation volume and dipole. ", "definitions": "Strain and stress are positive in tension. The conventional cell's a lies along x and its b in the plane of x and y, and tensors are listed as xx, yy, zz, yz, xz and xy. The elastic dipole is minus the formation energy's slope in the strain, with the atoms' chemical potentials fixed. The relaxation volume is that energy's slope in the pressure, where 1 Å³ is 6.24 meV/GPa. It's the crystal's change of volume at a fixed number of sites. An atom's listed neighbours are only its nearest, and may leave out bonds that are over about a tenth longer. So these volumes and the series leave out the new site that a vacancy's atom may take elsewhere, which its formation volume and enthalpy would include. The barrier is the saddle's energy over the lowest form's, which needn't lie beside it, and leaves out the defect's formation. The migration dipole is the saddle's less the mean over the lowest form's orientations, and a positive migration volume means that pressure raises the barrier. Under biaxial strain the crystal is a film on the named plane with a free face, and under uniaxial stress a bar along the named direction with free sides, both by linear elasticity. Slopes are for the printed orientation under each equivalent plane or direction. The series takes at each sign the one that lowers the energy most, as if the defect could turn, and does so for the form and the saddle separately, so it gives the easiest copy of this hop, which needn't be enough for long-range travel. The barrier's slopes hold only while a strain splits the lowest form's orientations by less than kT.", "notes": ["Another saddle on the path lay within 0.15 eV of this one, and could become the highest under strain."], "host_crystal": {"space_group": "Fm-3m", "a_b_c_Å": {"PBEsol": [5.312, 5.312, 5.312], "r²SCAN": [5.315, 5.315, 5.315], "RPBE": [5.391, 5.391, 5.391]}, "volume_per_atom_Å3": {"PBEsol": 12.49, "r²SCAN": 12.51, "RPBE": 13.05}, "bulk_modulus_GPa": {"PBEsol": 194, "r²SCAN": 197, "RPBE": 171}, "elastic_constants_in_PBEsol_GPa": {"C11": 263, "C12": 160, "C44": 96}}, "lowest_form": {"structure_in_PBEsol": {"point_group_within_0.04_Å": "m", "in_words": "One Al has 2 Co at 2.35 Å and 4 Si at 2.50 to 2.59 Å, and lies 0.26 Å from a site of Si, which in the perfect crystal has 4 neighbours at a mean 2.30 Å. One Si has 7 Si at 2.44 to 2.45 Å and 1 Al at 2.50 Å, and lies on a site of Co, which in the perfect crystal has 8 neighbours at a mean 2.30 Å. A site of Co, which in the perfect crystal has 8 neighbours at a mean 2.30 Å, is empty, with 1 Al at 2.05 Å and 7 Si at 2.17 to 2.36 Å from its middle.", "nearest_atoms_Å": ["Si -1.40 1.40 0.43", "Al 0.12 -0.12 -0.84", "Si 0.06 -0.06 1.75", "Si 2.56 -2.56 1.72", "Si 2.55 -2.55 -0.91", "Si 2.62 0.04 1.72", "Si -0.04 -2.62 1.72", "Co -1.37 -1.31 -2.22", "Co 1.31 1.37 -2.22", "Si -0.07 -2.67 -0.94", "Si 2.67 0.07 -0.94", "Si -2.81 -0.02 1.83", "Si 0.02 2.81 1.83", "Si 0.03 2.77 -0.99", "Si -2.81 2.81 1.83", "Si -2.77 -0.03 -0.99", "Si -2.81 2.81 -1.00"]}, "Bader_charges_and_volumes_in_PBEsol": "Al +1.87 e and 6.7 Å³; Si -0.76 e and 16.4 Å³; the perfect host's Co -1.17 e and 13.5 Å³; the perfect host's Si +0.58 e and 12.0 Å³", "elastic_dipole_eV": {"PBEsol": [7.3, 7.3, 4.9, 1.3, -1.3, 0.8], "r²SCAN": [7.7, 7.7, 5.5, 1.4, -1.4, 1.0], "RPBE": [6.5, 6.5, 4.3, 1.2, -1.2, 0.6]}, "relaxation_volume_Å3": {"PBEsol": 5.4, "r²SCAN": 5.7, "RPBE": 5.4}}, "saddle": {"structure_in_PBEsol": {"point_group_within_0.04_Å": "1", "in_words": "One Al has 8 Si at 2.42 to 2.63 Å and 1 Co at 2.56 Å, and lies 0.27 Å from a site of Co, which in the perfect crystal has 8 neighbours at a mean 2.30 Å. One Co lies between the sites, with 4 Si at 2.14 to 2.27 Å. A site of Co, which in the perfect crystal has 8 neighbours at a mean 2.30 Å, is empty, with 1 Si at 1.62 Å and 7 Si at 2.15 to 2.38 Å from its middle. A site of Co, which in the perfect crystal has 8 neighbours at a mean 2.30 Å, is empty, with 8 Si at 2.23 to 2.59 Å from its middle. The host's other largest moves are Si by 0.69 Å and Si by 0.34 Å.", "nearest_atoms_Å": ["Al 0.62 -1.56 -1.12", "Co 0.60 -0.39 1.16", "Si -1.08 0.06 -0.31", "Si 2.32 -0.17 -0.10", "Si -0.79 -0.23 -2.69", "Si -0.80 -0.36 2.82", "Si -3.20 2.26 -2.63", "Si -0.57 2.28 0.04", "Si 2.15 -0.33 2.77", "Si -3.28 2.28 -0.02", "Si -0.61 2.27 2.69", "Si -0.64 2.33 -2.69", "Si 2.06 2.30 2.67", "Si -3.31 -0.36 -2.67", "Si 2.11 2.33 -0.04", "Si -3.36 -0.38 0.00", "Si -0.69 -3.23 0.09", "Si 2.10 -3.21 0.06", "Si 2.14 -0.29 -2.70", "Si -0.69 -3.07 -2.72"]}, "Bader_charges_and_volumes_in_PBEsol": "Al +1.75 e and 6.2 Å³; Co -0.71 e and 14.1 Å³", "elastic_dipole_eV": {"PBEsol": [14.9, 12.1, 8.3, 0.2, -1.2, 1.3], "r²SCAN": [15.9, 13.6, 9.2, -0.1, -1.2, 1.1], "RPBE": [13.9, 11.8, 7.9, 0.0, -1.1, 0.9]}, "relaxation_volume_Å3": {"PBEsol": 9.7, "r²SCAN": 10.5, "RPBE": 10.5}}, "hop": {"largest_moves_between_its_ends": "Co by (0.0, -2.6, -0.2) Å", "migration_dipole_eV": {"PBEsol": [8.4, 5.6, 1.8, 0.2, -1.2, 1.3], "r²SCAN": [8.9, 6.7, 2.3, -0.1, -1.2, 1.1], "RPBE": [8.1, 6.0, 2.1, 0.0, -1.1, 0.9]}, "migration_volume_Å3": {"PBEsol": 4.3, "r²SCAN": 4.8, "RPBE": 5.1}, "slopes_of_the_barrier": {"meV_per_%_of_biaxial_strain": {"(0 0 1)": {"PBEsol": -119, "r²SCAN": -129, "RPBE": -115}, "(0 1 0)": {"PBEsol": -34, "r²SCAN": -32, "RPBE": -27}, "(1 0 0)": {"PBEsol": 29, "r²SCAN": 18, "RPBE": 21}}, "meV_per_%_of_strain_under_uniaxial_stress": {"[1 0 0]": {"PBEsol": -56, "r²SCAN": -56, "RPBE": -50}, "[0 1 0]": {"PBEsol": -17, "r²SCAN": -25, "RPBE": -21}, "[0 0 1]": {"PBEsol": 35, "r²SCAN": 36, "RPBE": 33}}}, "classical_rates_with_an_assumed_prefactor_of_1e13_per_s": {"at_400_°C": {"log10_of_hops_per_s": {"PBEsol": -8.7, "r²SCAN": -9.5, "RPBE": -6.8}, "factor_at_1_GPa_of_pressure": {"PBEsol": 0.63, "r²SCAN": 0.59, "RPBE": 0.58}, "range_of_the_methods_in_decades": 2.7}}}, "agreement_of_the_methods": "Each of the defect's volumes and slopes has 3 methods. Of the 9 that aren't close to zero, they agree on every sign, and their range is a median 11% of the largest size.", "series_in_PBEsol": {"hydrostatic_pressure": {"volume_change_%": [-1.5, 0.0, 1.5], "pressure_GPa": [3.02, 0.0, -2.81], "lowest_form": {"mean_distance_from_Al_to_its_2_nearest_Co_Å": [2.341, 2.354, 2.367], "mean_distance_from_an_empty_site_of_Co_to_its_neighbours_less_any_that_has_left_its_site_Å": [2.233, 2.253, 2.274]}, "saddle": {"mean_distance_from_Al_to_its_8_nearest_Si_Å": [2.493, 2.509, 2.526], "mean_distance_from_an_empty_site_of_Co_to_its_neighbours_less_any_that_has_left_its_site_Å": [2.287, 2.303, 2.319]}, "barrier_eV": [2.972, 2.894, 2.814]}, "biaxial_strain_on_(0 0 1)_unless_another_is_named": {"strain_%": [-2.0, -1.0, 0.0, 1.0, 2.0], "stress_GPa": [-4.57, -2.27, 0.0, 2.28, 4.63], "volume_change_per_unit_strain": 0.78, "lowest_form": {"plane": ["(0 1 0)", "(0 1 0)", null, "(0 0 1)", "(0 0 1)"], "mean_distance_from_Al_to_its_2_nearest_Co_Å": [2.342, 2.347, 2.354, 2.361, 2.366], "mean_distance_from_an_empty_site_of_Co_to_its_neighbours_less_any_that_has_left_its_site_Å": [2.234, 2.243, 2.253, 2.262, 2.273]}, "saddle": {"plane": ["(1 0 0)", "(1 0 0)", null, "(0 0 1)", "(0 0 1)"], "mean_distance_from_Al_to_its_8_nearest_Si_Å": [2.498, 2.503, 2.509, 2.526, 2.543], "mean_distance_from_an_empty_site_of_Co_to_its_neighbours_less_any_that_has_left_its_site_Å": [2.287, 2.295, 2.303, 2.309, 2.317]}, "barrier_eV": [2.834, 2.872, 2.894, 2.801, 2.699]}, "uniaxial_stress_along_[1 0 0]_unless_another_is_named": {"strain_%": [-1.0, 0.0, 1.0], "stress_GPa": [-1.47, 0.0, 1.36], "volume_change_per_unit_strain": 0.24, "lowest_form": {"direction": ["[0 0 1]", null, "[1 0 0]"], "mean_distance_from_Al_to_its_2_nearest_Co_Å": [2.351, 2.354, 2.356], "mean_distance_from_an_empty_site_of_Co_to_its_neighbours_less_any_that_has_left_its_site_Å": [2.249, 2.253, 2.256]}, "saddle": {"direction": ["[0 0 1]", null, "[1 0 0]"], "mean_distance_from_Al_to_its_8_nearest_Si_Å": [2.512, 2.509, 2.513], "mean_distance_from_an_empty_site_of_Co_to_its_neighbours_less_any_that_has_left_its_site_Å": [2.299, 2.303, 2.306]}, "barrier_eV": [2.876, 2.894, 2.846]}}, "run_times": ["PBEsol relaxation and search for lower states of the perfect supercell, in the DFT code (96 atoms): 67 s on 16 vCPUs (AMD EPYC).", "PBEsol relaxation and search for lower states, in the DFT code (95 atoms): 422 s on 16 vCPUs (AMD EPYC).", "PBEsol relaxations and searches for lower states under strain of the perfect supercell, in the DFT code, 6 runs (96 atoms): 113 to 405 s each on 16 vCPUs (AMD EPYC).", "PBEsol relaxations and searches for lower states under strain, in the DFT code (95 atoms): 675 s on 16 vCPUs (AMD EPYC).", "PBEsol relaxations and searches for lower states under strain, in the DFT code, in which at least one calculation stopped for want of memory, 2 runs (95 atoms): 276 to 649 s each on 16 vCPUs (AMD EPYC).", "PBEsol relaxations and searches for lower states under strain, in the DFT code, 2 runs (95 atoms): 607 to 1,859 s each on 32 vCPUs (AMD EPYC, Intel Xeon).", "PBEsol saddle search, in the DFT code (95 atoms): 325 s on 16 vCPUs (AMD EPYC).", "PBEsol saddle search and search for lower states, in the DFT code, in which at least one calculation stopped for want of memory (95 atoms): 480 s on 16 vCPUs (AMD EPYC).", "PBEsol saddle search and search for lower states, in the DFT code (95 atoms): 503 s on 32 vCPUs (AMD EPYC).", "PBEsol saddle searches and searches for lower states under strain, in the DFT code, in which at least one calculation stopped for want of memory, 3 runs (95 atoms): 482 to 652 s each on 16 vCPUs (AMD EPYC).", "PBEsol saddle searches and searches for lower states under strain, in the DFT code, 3 runs (95 atoms): 732 to 2,379 s each on 32 vCPUs (AMD EPYC).", "PBEsol saddle searches and searches for lower states under strain, in the DFT code, in which at least one calculation stopped for want of memory (95 atoms): 3,455 s on 32 vCPUs (AMD EPYC).", "r²SCAN relaxation and search for lower states of the perfect supercell, in the DFT code (96 atoms): 124 s on 16 vCPUs (AMD EPYC).", "r²SCAN relaxation and search for lower states, in the DFT code, in which at least one calculation stopped for want of memory (95 atoms): 546 s on 16 vCPUs (AMD EPYC).", "r²SCAN relaxation and search for lower states, in the DFT code (95 atoms): 555 s on 32 vCPUs (AMD EPYC).", "r²SCAN saddle search and search for lower states, in the DFT code, in which at least one calculation stopped for want of memory (95 atoms): 610 s on 16 vCPUs (AMD EPYC).", "r²SCAN saddle search and search for lower states, in the DFT code, in which at least one calculation stopped for want of memory (95 atoms): 982 s on 32 vCPUs (AMD EPYC).", "r²SCAN saddle search and search for lower states, in the DFT code (95 atoms): 1,686 s on 32 vCPUs (Intel Xeon).", "RPBE relaxation and search for lower states of the perfect supercell, in the DFT code (96 atoms): 47 s on 16 vCPUs (AMD EPYC).", "RPBE relaxation and search for lower states, in the DFT code (95 atoms): 645 s on 16 vCPUs (AMD EPYC).", "RPBE saddle search and search for lower states, in the DFT code, in which at least one calculation stopped for want of memory (95 atoms): 457 s on 16 vCPUs (AMD EPYC).", "RPBE saddle search and search for lower states, in the DFT code (95 atoms): 484 s on 32 vCPUs (AMD EPYC)."]}